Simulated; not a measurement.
{"formula": "YbCuAl2", "space_group": "R-3m", "property": "phonon spectrum", "method": {"name": "harmonic phonons by finite displacements in r²SCAN", "program": "The DFT code for the forces and phonopy 4.13 for the interpolation, with our own scripts for the force constants and sums", "known_error": "In our tests on crystals that r²SCAN makes metals without moments, the entropy at 298 K was typically 2% from the measured one and at worst 13% too low (13 crystals), the highest optical frequency at Γ, without any longitudinal shift, typically 4% and at worst 14% (14), and the zone's boundary wasn't tested."}, "notes": ["The force constants are from frozen waves at 4 distinct wavevectors, on a superlattice that is at least 10 Å across.", "The electrons are smeared by 0.15 eV, which weakens any anomaly that comes from the Fermi surface.", "The sums over the modes are given whether or not the crystal survives to each temperature, and leave out anharmonicity, thermal expansion and the electrons' part.", "The k-points can move a metal's low modes far: in our tests a denser mesh raised one by half in one metal, and made a large imaginary one real in another.", "An instability that the Fermi surface causes between the calculated wavevectors could be missed, as could a weak one to a uniform strain.", "The Debye temperature is that of a Debye spectrum with the same mean frequency, and can lie far from the usual one, which rests on the sound waves.", "The dispersion's lines are in the reciprocal axes of the conventional cell, and run from Γ up to the wave that doubles the primitive cell. A point with * is interpolated, which is least sure for the lowest branches, and can make a real mode imaginary.", "Wavevectors q are in the reciprocal axes of the conventional cell.", "The values leave out spin–orbit coupling.", "The remaining notes are on the crystal's structure and ground state.", "r²SCAN binds trivalent Yb too weakly, by about 0.6 eV for each Yb atom beyond its usual error, and divalent YbCl₂ by 0.4, in our tests against measurement. It also puts Yb's filled 4f levels too high, which narrows the gap of a compound of divalent Yb or closes it."], "caution": "The crystal's structure or ground state is in some doubt; see the notes after the results.", "structure": {"cell": {"a": 5.416, "c": 25.123}, "sites": [["Yb", "3a", 0, 0, 0], ["Yb", "6c", 0, 0, 0.1441], ["Cu", "3b", 0, 0, 0.5], ["Cu", "6c", 0, 0, 0.3345], ["Al", "18h", 0.1663, 0.8337, 0.2534]], "relaxed_in": "r²SCAN", "starting_structure": "a calculated one from the Materials Project"}, "values": {"has_imaginary_modes": false, "highest_frequency_cm-1": 422, "optical_frequencies_at_gamma_cm-1": [83, 83, 85, 86, 86, 96, 96, 100, 117, 117, 123, 123, 127, 151, 175, 175, 182, 186, 186, 198, 198, 243, 243, 249, 249, 255, 281, 307, 307, 307, 307, 416, 422], "frequencies_at_zone_boundary_cm-1": {"q = (0, 1/2, 1)": [50, 73, 73, 80, 81, 82, 87, 90, 94, 101, 102, 109, 110, 114, 116, 128, 145, 158, 186, 188, 234, 236, 237, 242, 242, 251, 252, 253, 262, 267, 270, 271, 313, 314, 372, 378], "q = (1/2, 0, 1/2)": [51, 73, 79, 80, 82, 86, 88, 91, 91, 93, 100, 108, 113, 115, 118, 122, 148, 158, 186, 188, 234, 234, 240, 241, 243, 246, 249, 256, 266, 267, 269, 271, 310, 315, 375, 378], "q = (0, 0, 3/2)": [54, 54, 55, 55, 73, 82, 92, 92, 94, 94, 100, 116, 116, 120, 120, 128, 133, 180, 180, 181, 183, 183, 198, 199, 237, 237, 254, 254, 258, 281, 306, 306, 307, 307, 413, 419]}, "dispersion_cm-1": {"(ζ, 0, 0)": {"ζ = 0": [0, 0, 0, 83, 83, 85, 86, 86, 96, 96, 100, 117, 117, 123, 123, 127, 151, 175, 175, 182, 186, 186, 198, 198, 243, 243, 249, 249, 255, 281, 307, 307, 307, 307, 416, 422], "ζ = 3/4*": [54, 55, 68, 69, 78, 86, 89, 92, 95, 98, 100, 113, 115, 116, 120, 126, 141, 170, 185, 188, 206, 207, 208, 208, 240, 245, 253, 255, 259, 278, 290, 294, 309, 310, 397, 402], "ζ = 3/2": [50, 73, 73, 80, 81, 82, 87, 90, 94, 101, 102, 109, 110, 114, 116, 128, 145, 158, 186, 188, 234, 236, 237, 242, 242, 251, 252, 253, 262, 267, 270, 271, 313, 314, 372, 378]}, "(ζ, ζ, 0)": {"ζ = 0": [0, 0, 0, 83, 83, 85, 86, 86, 96, 96, 100, 117, 117, 123, 123, 127, 151, 175, 175, 182, 186, 186, 198, 198, 243, 243, 249, 249, 255, 281, 307, 307, 307, 307, 416, 422], "ζ = 1/3*": [68, 72, 74, 74, 79, 86, 86, 91, 92, 94, 104, 109, 113, 116, 116, 126, 150, 150, 214, 214, 215, 215, 233, 235, 252, 253, 254, 254, 257, 259, 265, 269, 343, 344, 350, 350], "ζ = 1/2": [50, 73, 73, 80, 81, 82, 87, 90, 94, 101, 102, 109, 110, 114, 116, 128, 145, 158, 186, 188, 234, 236, 237, 242, 242, 251, 252, 253, 262, 267, 270, 271, 313, 314, 372, 378]}, "(0, 0, ζ)": {"ζ = 0": [0, 0, 0, 83, 83, 85, 86, 86, 96, 96, 100, 117, 117, 123, 123, 127, 151, 175, 175, 182, 186, 186, 198, 198, 243, 243, 249, 249, 255, 281, 307, 307, 307, 307, 416, 422], "ζ = 3/4*": [29, 29, 47, 74, 74, 85, 89, 89, 96, 96, 100, 117, 117, 121, 121, 126, 144, 177, 177, 181, 185, 185, 198, 199, 239, 239, 252, 252, 256, 281, 307, 307, 307, 307, 415, 421], "ζ = 3/2": [54, 54, 55, 55, 73, 82, 92, 92, 94, 94, 100, 116, 116, 120, 120, 128, 133, 180, 180, 181, 183, 183, 198, 199, 237, 237, 254, 254, 258, 281, 306, 306, 307, 307, 413, 419]}}, "density_of_states": {"bin_width_cm-1": 25, "percent_of_modes": [0, 1, 8, 20, 14, 5, 2, 7, 6, 10, 13, 4, 5, 1, 2, 3, 1]}, "mean_frequency_cm-1": 182, "mean_frequency_by_element_cm-1": {"Yb": 88, "Cu": 129, "Al": 255}, "debye_temperature_of_the_mean_frequency_K": 348, "widest_gap_cm-1": 0, "zero_point_energy_meV_per_atom": 33.8, "vibrational_free_energy_meV_per_atom": {"50 K": 33, "100 K": 29, "200 K": 11, "298 K": -18, "600 K": -150, "1000 K": -384}, "vibrational_entropy_J_per_K_mol_atoms": {"50 K": 3.6, "100 K": 11.3, "200 K": 24.0, "298 K": 32.9, "600 K": 49.6, "1000 K": 62.2}, "isochoric_heat_capacity_J_per_K_mol_atoms": {"50 K": 7.3, "100 K": 14.9, "200 K": 21.2, "298 K": 23.1, "600 K": 24.5, "1000 K": 24.8}, "isochoric_specific_heat_at_298_K_J_per_g_K": 0.318, "mean_on_site_force_constant_N_per_m": {"Yb": 87, "Cu": 73, "Al": 111}, "rms_displacement_along_one_axis_at_298_K_Å": {"Yb": 0.083, "Cu": 0.103, "Al": 0.084}, "rms_displacement_along_one_axis_at_0_K_Å": {"Yb": 0.035, "Cu": 0.049, "Al": 0.052}, "rms_displacement_by_axis_at_298_K_Å": {"Yb": {"c": 0.082, "perpendicular to c": 0.084}, "Cu": {"c": 0.08, "perpendicular to c": 0.113}, "Al": {"c": 0.091, "perpendicular to c": 0.08}}}, "ground_state": {"method": "r²SCAN", "program": "dft", "energy_above_hull_meV_per_atom": 8, "magnetic_order": "none"}, "notes_on_the_results": {"notes": ["The zone's boundary is listed only where a wave doubles the cell. The softest mode there has 49% of its kinetic energy on Cu and 47% on Yb, and moves the atoms mostly perpendicular to c. Cu moves furthest.", "The spectrum has no gap wider than 6 cm⁻¹.", "The remaining notes are on the crystal's structure and ground state.", "Spin–orbit coupling takes the ground state's density of states at the Fermi level from 0.67 to 1.18 per eV per atom. So large a change may come from a sharp peak, and is then unreliable."]}, "run_times": {"this_property": ["r²SCAN single point (12 atoms, 512 k-points): 31 s on 4 vCPUs (Intel Xeon).", "r²SCAN single point, 41 runs: from 46 s (12 atoms, 512 k-points) to 4.2 min (24 atoms, 256 k-points) on 16 vCPUs, summing to 88 min.", "phonopy, phonon spectrum and thermal properties from given force constants (12 atoms): 2 s on 4 vCPUs (AMD EPYC).", "phonopy, phonon density of states from given force constants (12 atoms): 2 s on 4 vCPUs (AMD EPYC).", "phonopy, phonon dispersion from given force constants (12 atoms): 2 s on 4 vCPUs (AMD EPYC).", "Together these used 23 vCPU-hours."]}}